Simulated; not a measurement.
{"formula": "Pd4CuZn8", "space_group": "Pmm2", "property": "relaxed structure and formation energy", "method": {"name": "r²SCAN", "program": "dft", "known_error": "On alloys and other crystals with few anions or none in our tests, it missed measured formation enthalpies by 0.05 eV per atom and volumes by 1.5% on average. Its competing phases and elements may have used any of our builds. Put on one zero, their energies agreed within 0.13 meV per atom in nine of ten, but about one magnetic run in fifty ended in another state."}, "notes": ["A learned potential took the relaxation's first steps, and DFT finished it. No distortion of lower symmetry was looked for, except any that an order of spins or orbitals brings, so the crystal may be unstable against one.", "The hull is built from a list of measured and predicted phases of these elements, in the same method. Most of those were relaxed by a learned potential and then loosely by DFT, which in a few left the potential's cell as it was.", "In our tests the cohesive energies of 22 transition metals missed by 0.4 eV per atom on average, and a compound carries its elements' errors in proportion.", "The states at the Fermi level are averaged over about 0.1 eV.", "A label such as Pd1 counts that element's sites, in the structure's order.", "The formation energy is relative to fcc Pd (ferromagnetic in r²SCAN, unlike the real metal; the moments lower that metal by about 10 meV per Pd atom), fcc Cu and hcp Zn.", "Our list of phases has no other structure of this formula, so none was compared."], "values": {"formation_energy_eV_per_atom": -0.333, "energy_above_hull_meV_per_atom": 88, "cohesive_energy_eV_per_atom": 2.8, "band_gap_eV": 0.0, "states_at_fermi_level_per_eV_per_atom": 0.25, "unenhanced_sommerfeld_coefficient_mJ_per_K2_per_mol_of_atoms": 0.6, "density_g_per_cm3": 9.07, "volume_Å3_per_atom": 14.25, "magnetic_order": "none", "dimensions_of_bonding": 3, "is_polar": true, "nearest_neighbours_Å": {"Cu–Zn": 2.34, "Zn–Zn": 2.55, "Pd–Zn": 2.56}, "neighbours": {"Pd1": "8 Zn (2 at 2.56, 4 at 2.57 and 2 at 2.58 Å) and 2 Pd at 2.78 Å", "Pd2": "10 Zn at 2.63 to 2.85 Å and 2 Pd at 2.78 Å [anticuboctahedron]", "Pd3": "10 Zn at 2.64 to 2.70 Å and 2 Pd at 2.78 Å [anticuboctahedron]", "Pd4": "8 Zn (4 at 2.75, 2 at 2.76 and 2 at 2.79 Å), 2 Pd at 2.78 Å and 4 Cu at 2.87 Å", "Cu": "5 Zn (1 at 2.34, 2 at 2.39 and 2 at 2.53 Å), 2 Cu at 2.78 Å and 4 Pd at 2.87 Å", "Zn1": "8 Zn (4 at 2.65, 2 at 2.66 and 2 at 2.78 Å) and 4 Pd (2 at 2.65 and 2 at 2.68 Å) [anticuboctahedron]", "Zn2": "1 Cu at 2.34 Å, 4 Zn (2 at 2.55 and 2 at 2.78 Å) and 6 Pd (2 at 2.67 and 4 at 2.75 Å)", "Zn3": "6 Zn (2 at 2.55, 2 at 2.78 and 2 at 2.80 Å) and 6 Pd (4 at 2.70 and 2 at 2.79 Å) [anticuboctahedron]", "Zn4": "2 Cu at 2.39 Å (127° apart), 2 Pd at 2.76 Å and 6 Zn (4 at 2.76 and 2 at 2.78 Å)", "Zn5": "6 Pd (2 at 2.58 and 4 at 2.63 Å) and 6 Zn (2 at 2.66, 2 at 2.78 and 2 at 2.81 Å) [anticuboctahedron]", "Zn6": "2 Cu at 2.53 Å, 2 Pd at 2.56 Å and 8 Zn (4 at 2.76, 2 at 2.78 and 2 at 3.29 Å) [distorted anticuboctahedron]", "Zn7": "6 Pd (4 at 2.57 and 2 at 2.85 Å) and 6 Zn (2 at 2.78, 2 at 2.81 and 2 at 3.29 Å)", "Zn8": "4 Pd (2 at 2.64 and 2 at 2.70 Å) and 8 Zn (4 at 2.65, 2 at 2.78 and 2 at 2.80 Å) [anticuboctahedron]"}, "lowest_mixture_of_other_formulas": [{"formula": "PdZn", "space_group": "P4/mmm", "share_of_atoms": 0.431, "formation_energy_eV_per_atom": -0.596, "structure_is_from": "the Materials Project"}, {"formula": "PdZn3", "space_group": "I4/mmm", "share_of_atoms": 0.369, "formation_energy_eV_per_atom": -0.376, "structure_is_from": "the Materials Project"}, {"formula": "Cu5Zn8", "space_group": "I-43m", "share_of_atoms": 0.2, "formation_energy_eV_per_atom": -0.126, "structure_is_from": "the Materials Project"}], "energy_above_that_mixture_meV_per_atom": 88}, "structure": {"cell": {"a": 2.78, "b": 4.277, "c": 15.582}, "sites": [["Pd", "1a", 0, 0, 0], ["Pd", "1b", 0, 0.5, 0.1817], ["Pd", "1c", 0.5, 0, 0.4301], ["Pd", "1d", 0.5, 0.5, 0.6417], ["Cu", "1a", 0, 0, 0.7264], ["Zn", "1a", 0, 0, 0.2851], ["Zn", "1a", 0, 0, 0.5762], ["Zn", "1b", 0, 0.5, 0.4865], ["Zn", "1b", 0, 0.5, 0.7944], ["Zn", "1c", 0.5, 0, 0.1396], ["Zn", "1c", 0.5, 0, 0.8621], ["Zn", "1d", 0.5, 0.5, 0.0223], ["Zn", "1d", 0.5, 0.5, 0.3306]], "relaxed_in": "r²SCAN", "before_relaxation": {"source": "a calculated one from the Alexandria database", "space_group": "Pmm2", "cell": {"a": 2.829, "b": 4.354, "c": 15.708}, "sites": [["Pd", "1a", 0, 0, 0], ["Pd", "1b", 0, 0.5, 0.1813], ["Pd", "1c", 0.5, 0, 0.4297], ["Pd", "1d", 0.5, 0.5, 0.6414], ["Cu", "1a", 0, 0, 0.7268], ["Zn", "1a", 0, 0, 0.2848], ["Zn", "1a", 0, 0, 0.576], ["Zn", "1b", 0, 0.5, 0.4859], ["Zn", "1b", 0, 0.5, 0.7957], ["Zn", "1c", 0.5, 0, 0.1394], ["Zn", "1c", 0.5, 0, 0.8619], ["Zn", "1d", 0.5, 0.5, 0.0194], ["Zn", "1d", 0.5, 0.5, 0.3305]]}}, "notes_on_the_results": {"notes": ["No lower state came from starting with parallel spins."]}, "run_times": {"relaxation_and_ground_state": ["The learned potential PET-MAD, first guess at the structure, which DFT may not use (13 atoms): 12 s on 4 vCPUs (AMD EPYC).", "r²SCAN single point, 4 runs (13 atoms): from 31 s (176 k-points, light settings) to 65 s (176 k-points, spin-polarised, light settings) on 4 vCPUs (Intel Xeon), summing to 3.0 min.", "r²SCAN single point (13 atoms, 540 k-points): 37 s on 16 vCPUs (Intel Xeon).", "r²SCAN relaxation, 2 runs (13 atoms): 18 s (540 k-points, 4 steps) and 23 s (220 k-points, 5 steps) on 16 vCPUs.", "r²SCAN single point with band energies (13 atoms, 252 k-points, bands at 234 k-points): 17 s on 16 vCPUs (AMD EPYC).", "Together these used 38 vCPU-minutes."]}}